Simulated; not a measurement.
{"material": "amorphous SiO₂/largely crystalline HfO₂ with an oxide layer of 75% Ti and 25% Eu", "family": "dipole layers between amorphous silica and largely crystalline hafnia", "design": {"dopant": "Eu", "codopant": "Ti", "share": 75}, "added_cations_1e14_per_cm2": {"Eu": 1.81, "Ti": 5.44}, "method": "Learned potentials made this structure. NEP89 quenched the two films, and PET-MAD relaxed them, and then, with every mass set to 25 u, melted the middle of the stack at 5000 K, held it at 3200 K for 4.5 ps, cooled it to 1400 K in 9 ps and then to 100 K, and relaxed it. r²SCAN in VASP at 420 eV (PAW, Γ point, dipole correction) then relaxed it for up to 12 steps, towards 0.12 eV/Å. Atoms tagged 0 stayed where the potentials put them, and those tagged 2 moved as one body. A threshold shift is the vacuum step of a blank, which is the same stack with a layer of HfO₂, less this stack's. The learned potential is poor for open 4f shells, so it melted Y in place of Eu, and only the DFT relaxation tells the two apart. There Eu is trivalent, with its 4f electrons held in the core, so their levels are left out of the gap. Our DFT code has no PAW file of Eu, Gd or Yb with 4f in the core, so VASP calculated these cells. The undoped ones are our DFT code's.", "check_against_measurements": "This method missed its check: for six elements, differences between mean shifts were 0.32 V off, where 0.25 was allowed and predicting no change gives 0.44. That supports a large change's direction, and not its size. The other quantities are unchecked. No measured shift was compared for Eu. Measured with Ti alone, in other stacks: about +0.25 V for 1 nm of its oxide (Maeng et al., Applied Physics Letters 96, 082905, 2010).", "limits": "There is no silicon channel, gate metal or fixed charge, and the layer was put at the interface by hand. The potentials have no explicit long-range electrostatics. PET-MAD's energies favour large dipoles more than r²SCAN's do, so it probably exaggerates differences between layers. The slab's free faces can set its gap. The melt's height is fixed by an assumed volume for each oxide, which the added thickness mostly repeats.", "note": "This is one small glass. Its step scatters from glass to glass by 0.6 to 1.2 V, depending on the layer, so only the mean of many is a prediction. A state's shares are of its weight inside VASP's PAW spheres, and another division would give other shares.", "zero_of_the_shifts": "The blank only adds HfO₂ to HfO₂, which should shift nothing, yet its vacuum step lies 0.26 ± 0.05 V from that of the stack with no layer, for an unknown cause. So the zero of these shifts is unsure by about that much, and those from the blank were mostly more negative than the measured ones. This layer's mean shift is negative from the blank and positive from the stack with no layer, so the calculation doesn't show which way it moves a threshold.", "threshold_shift_of_all_cells_V": {"mean": -0.197, "standard_error": 0.057, "cells": 125, "mean_from_the_stack_with_no_layer": 0.061}, "r2SCAN": {"vacuum_step_hafnia_less_silica_eV": -1.044, "slab_gap_eV": 2.361, "highest_filled_state_shares": {"O": 0.98, "Si": 0.02, "Hf": 0.0, "Ti": 0.0, "Eu": 0.0}, "lowest_empty_state_shares": {"O": 0.09, "Si": 0.0, "Hf": 0.03, "Ti": 0.87, "Eu": 0.02}, "threshold_shift_V": -0.246, "largest_force_left_eV_per_angstrom": 0.585, "dopants": {"Eu": {"effective_coordination_number": 5.34, "oxygen_bond_angstrom": 2.367, "share_of_its_oxygens_on_Si": 0.43, "share_of_its_oxygens_on_Hf": 0.5}, "Ti": {"effective_coordination_number": 4.18, "oxygen_bond_angstrom": 1.869, "share_of_its_oxygens_on_Si": 0.43, "share_of_its_oxygens_on_Hf": 0.43}}, "Si_O_Si_bridges": 41, "oxygens_on_one_Si": 13, "O_O_bonds": 0}, "structure_from_the_learned_potentials": {"cell_angstrom": [10.5, 10.5, 29.0], "elements": "O O O Si O Si Si Si Si O O O Si O O Si O O Si O Si O O Si O Si O Si O Si O O O O O Si O O Si O Si O O O O O O Si O O O O O O O Si O Si Si Si Si O Si O O O O O Si O O O O Hf O Hf Hf O O O O O O O O O Hf Hf O O O Hf O Hf O O O O Hf O Hf O O O Hf O Hf Hf O O O O Hf Hf Hf O Hf Hf O Hf O O O Hf Hf Hf O O O Hf O Hf O O O O O O O O Hf O O O O O O O O Ti Eu O Ti Ti O Ti Ti O O Ti O O O O O Eu O", "tags": "10100111100101111100001100001000111111010101001000010001111010110101010022122122122221112121112222212211211121221221111211112212122111212111122211111111111111111111111", "positions_angstrom": [[3.057, 5.372, 9.99], [8.64, 5.703, 7.587], [2.613, 9.854, 9.111], [5.654, 4.928, 6.777], [6.681, 10.021, 8.886], [6.906, 1.133, 8.952], [0.72, 4.744, 11.991], [4.36, 6.053, 10.648], [1.716, 4.873, 9.284], [6.353, 4.644, 8.223], [8.553, 8.902, 7.468], [2.732, 1.691, 11.962], [1.719, 0.686, 8.568], [5.22, 8.83, 14.366], [7.991, 6.283, 11.89], [0.266, 1.636, 14.1], [4.888, 2.98, 12.38], [0.146, 1.664, 12.456], [2.967, 1.622, 5.998], [2.766, 3.223, 5.687], [8.082, 9.222, 8.966], [2.188, 3.916, 8.056], [8.298, 8.12, 10.076], [1.313, 1.06, 11.504], [8.873, 7.211, 5.439], [7.969, 4.474, 8.433], [9.904, 9.843, 5.427], [2.728, 4.519, 6.641], [9.578, 2.529, 14.679], [0.227, 0.651, 5.968], [0.451, 7.987, 6.809], [4.494, 1.259, 5.505], [8.015, 2.804, 18.383], [8.535, 0.626, 9.156], [8.401, 4.506, 9.975], [3.117, 8.303, 9.378], [1.16, 1.359, 9.921], [6.457, 8.422, 12.02], [8.563, 2.838, 6.046], [1.375, 10.013, 11.928], [8.208, 5.837, 6.016], [6.375, 2.21, 10.142], [2.876, 1.287, 7.593], [7.245, 3.686, 12.167], [8.455, 3.114, 7.659], [5.592, 3.574, 5.911], [0.921, 6.288, 12.361], [9.53, 8.482, 6.255], [0.432, 0.506, 7.584], [6.58, 5.996, 5.968], [1.726, 0.815, 5.306], [2.344, 7.986, 10.789], [4.114, 5.325, 6.902], [0.811, 6.047, 8.595], [7.326, 1.817, 5.63], [7.934, 7.884, 11.669], [4.063, 9.553, 12.074], [2.56, 8.942, 12.088], [5.498, 9.458, 12.839], [1.43, 6.865, 7.343], [5.905, 3.386, 11.197], [1.761, 5.754, 6.192], [8.36, 4.742, 11.588], [0.854, 4.201, 10.462], [8.563, 4.352, 5.36], [5.499, 4.859, 10.6], [5.712, 1.647, 7.744], [4.549, 7.469, 9.786], [5.797, 2.002, 6.173], [9.03, 8.726, 12.495], [2.737, 7.598, 7.973], [9.898, 2.016, 5.664], [8.139, 3.045, 21.88], [9.613, 10.044, 23.265], [7.395, 8.431, 20.072], [9.614, 3.044, 23.265], [1.775, 8.294, 22.162], [2.042, 8.203, 20.04], [0.409, 4.792, 23.632], [2.888, 6.544, 21.877], [5.547, 6.344, 18.379], [5.61, 6.546, 21.683], [8.468, 1.296, 23.693], [3.216, 4.794, 23.691], [8.137, 6.548, 21.881], [10.452, 1.382, 17.002], [3.519, 3.08, 19.461], [9.283, 3.084, 16.645], [0.408, 8.295, 23.636], [7.26, 10.055, 17.91], [5.608, 10.045, 21.684], [3.281, 10.089, 19.645], [2.515, 1.411, 20.16], [1.321, 4.952, 17.77], [0.362, 3.044, 21.677], [5.657, 1.294, 23.64], [2.891, 3.045, 21.877], [8.468, 8.297, 23.694], [4.362, 3.043, 23.267], [1.856, 10.012, 18.303], [7.026, 1.296, 22.169], [3.215, 1.295, 23.69], [10.481, 6.559, 18.161], [7.914, 9.723, 14.934], [7.027, 4.795, 22.167], [6.157, 0.396, 13.038], [3.761, 6.472, 19.65], [8.483, 10.173, 19.713], [0.359, 10.043, 21.678], [4.709, 4.651, 19.839], [0.36, 6.545, 21.678], [8.469, 4.797, 23.693], [6.281, 8.189, 18.446], [7.024, 8.296, 22.17], [1.778, 4.793, 22.162], [5.569, 0.67, 16.037], [3.728, 1.746, 16.498], [9.112, 6.516, 16.629], [7.662, 4.658, 20.083], [4.359, 10.044, 23.268], [9.636, 1.249, 20.025], [5.25, 3.088, 17.904], [9.916, 9.103, 18.765], [6.522, 4.596, 18.503], [1.776, 1.295, 22.161], [9.613, 6.545, 23.265], [2.201, 4.744, 19.811], [5.657, 4.794, 23.637], [4.357, 2.663, 14.839], [4.36, 6.543, 23.267], [5.612, 3.044, 21.683], [6.543, 1.443, 17.904], [2.076, 4.247, 12.846], [4.528, 8.421, 19.579], [3.215, 8.294, 23.689], [7.9, 4.961, 16.973], [0.408, 1.295, 23.633], [4.36, 0.893, 18.414], [1.786, 2.145, 14.488], [6.976, 1.106, 19.975], [9.249, 3.12, 19.989], [2.887, 10.045, 21.878], [8.137, 10.046, 21.881], [5.656, 8.294, 23.642], [2.406, 8.188, 13.528], [2.646, 3.201, 17.589], [7.45, 2.269, 16.138], [0.156, 0.035, 14.647], [10.474, 4.814, 16.231], [6.28, 9.426, 15.796], [3.135, 8.112, 15.805], [2.695, 0.14, 15.972], [0.893, 8.216, 18.506], [9.415, 9.062, 14.231], [4.098, 6.294, 12.239], [2.581, 6.273, 13.282], [0.976, 10.461, 16.627], [9.519, 7.429, 14.91], [9.707, 4.334, 12.361], [3.162, 2.786, 13.296], [10.431, 3.744, 18.555], [2.896, 6.105, 15.002], [2.665, 6.62, 17.921], [7.497, 7.722, 16.852], [0.973, 8.551, 16.546], [6.472, 2.112, 14.18], [4.971, 8.702, 16.914]]}, "structure_after_r2SCAN": {"cell_angstrom": [10.5, 10.5, 29.0], "elements": "O O O Si O Si Si Si Si O O O Si O O Si O O Si O Si O O Si O Si O Si O Si O O O O O Si O O Si O Si O O O O O O Si O O O O O O O Si O Si Si Si Si O Si O O O O O Si O O O O Hf O Hf Hf O O O O O O O O O Hf Hf O O O Hf O Hf O O O O Hf O Hf O O O Hf O Hf Hf O O O O Hf Hf Hf O Hf Hf O Hf O O O Hf Hf Hf O O O Hf O Hf O O O O O O O O Hf O O O O O O O O Ti Eu O Ti Ti O Ti Ti O O Ti O O O O O Eu O", "tags": "10100111100101111100001100001000111111010101001000010001111010110101010022122122122221112121112222212211211121221221111211112212122111212111122211111111111111111111111", "positions_angstrom": [[3.026, 5.396, 9.998], [8.64, 5.703, 7.587], [2.613, 9.861, 9.113], [5.654, 4.928, 6.777], [6.681, 10.021, 8.886], [6.9, 1.133, 8.948], [0.662, 4.824, 11.958], [4.367, 6.044, 10.608], [1.702, 4.868, 9.283], [6.353, 4.644, 8.223], [8.553, 8.902, 7.468], [2.598, 1.799, 11.875], [1.719, 0.686, 8.568], [5.07, 8.628, 14.23], [7.852, 6.286, 11.841], [0.023, 1.594, 13.934], [4.855, 2.876, 12.372], [-0.063, 1.636, 12.292], [2.967, 1.622, 5.998], [2.766, 3.223, 5.687], [8.082, 9.222, 8.966], [2.188, 3.916, 8.056], [8.374, 8.2, 10.13], [1.202, 1.116, 11.429], [8.873, 7.211, 5.439], [7.969, 4.474, 8.433], [9.904, 9.843, 5.427], [2.728, 4.519, 6.641], [9.258, 2.378, 14.551], [0.227, 0.651, 5.968], [0.451, 7.987, 6.809], [4.494, 1.259, 5.505], [7.771, 2.526, 18.243], [8.532, 0.65, 9.122], [8.387, 4.498, 9.975], [3.142, 8.311, 9.36], [1.103, 1.411, 9.852], [6.512, 8.552, 11.961], [8.563, 2.838, 6.046], [1.365, 10.072, 11.834], [8.208, 5.837, 6.016], [6.373, 2.175, 10.153], [2.876, 1.287, 7.593], [7.196, 3.694, 12.163], [8.455, 3.114, 7.659], [5.592, 3.574, 5.911], [0.878, 6.374, 12.28], [9.53, 8.482, 6.255], [0.432, 0.506, 7.584], [6.58, 5.996, 5.968], [1.726, 0.815, 5.306], [2.399, 8.013, 10.788], [4.114, 5.325, 6.902], [0.811, 6.047, 8.595], [7.326, 1.817, 5.63], [7.98, 7.899, 11.712], [4.08, 9.68, 12.018], [2.566, 9.04, 12.04], [5.454, 9.396, 12.839], [1.43, 6.865, 7.343], [5.856, 3.341, 11.204], [1.761, 5.754, 6.192], [8.298, 4.754, 11.583], [0.81, 4.221, 10.452], [8.563, 4.352, 5.36], [5.446, 4.801, 10.577], [5.712, 1.647, 7.744], [4.573, 7.459, 9.741], [5.797, 2.002, 6.173], [9.091, 8.544, 12.672], [2.737, 7.598, 7.973], [9.898, 2.016, 5.664], [7.798, 2.704, 21.743], [9.272, 9.704, 23.127], [7.142, 8.13, 19.994], [9.274, 2.704, 23.127], [1.435, 7.953, 22.024], [1.692, 8.063, 19.921], [0.068, 4.452, 23.495], [2.548, 6.203, 21.74], [5.254, 6.039, 18.209], [5.269, 6.205, 21.546], [8.127, 0.955, 23.556], [2.876, 4.454, 23.554], [7.796, 6.207, 21.744], [10.459, 1.182, 16.996], [3.19, 2.677, 19.585], [9.111, 2.655, 16.609], [0.067, 7.954, 23.498], [7.111, 9.723, 17.853], [5.268, 9.704, 21.546], [3.068, 9.709, 19.51], [2.077, 0.959, 20.006], [1.142, 4.616, 17.846], [0.022, 2.703, 21.539], [5.316, 0.953, 23.503], [2.55, 2.704, 21.739], [8.127, 7.956, 23.556], [4.022, 2.702, 23.13], [2.098, 9.303, 17.776], [6.685, 0.955, 22.031], [2.875, 0.954, 23.553], [10.386, 6.295, 17.894], [7.946, 9.112, 15.193], [6.687, 4.455, 22.03], [6.185, 0.189, 13.508], [3.663, 6.072, 19.522], [8.308, 9.817, 19.644], [0.019, 9.702, 21.54], [4.508, 4.179, 19.502], [0.02, 6.204, 21.541], [8.128, 4.456, 23.555], [6.203, 7.832, 18.28], [6.683, 7.955, 22.033], [1.437, 4.452, 22.024], [5.231, 0.531, 16.122], [3.635, 1.773, 16.465], [9.034, 5.871, 16.417], [7.3, 4.318, 19.92], [4.019, 9.703, 23.13], [9.371, 0.944, 19.864], [5.322, 2.882, 17.321], [9.843, 8.931, 18.65], [6.369, 4.372, 18.179], [1.436, 0.954, 22.023], [9.272, 6.204, 23.127], [1.966, 4.402, 19.844], [5.317, 4.453, 23.5], [4.187, 2.674, 14.788], [4.02, 6.202, 23.13], [5.271, 2.703, 21.545], [6.333, 1.13, 17.892], [2.019, 4.339, 12.8], [4.31, 8.099, 19.377], [2.874, 7.954, 23.552], [7.719, 4.323, 16.464], [0.067, 0.955, 23.495], [4.16, 0.903, 18.56], [1.515, 2.214, 14.304], [6.776, 0.798, 19.899], [8.892, 2.794, 19.904], [2.547, 9.704, 21.74], [7.796, 9.705, 21.743], [5.315, 7.954, 23.505], [2.39, 8.26, 13.452], [2.492, 2.983, 17.663], [7.493, 1.455, 16.108], [0.019, 0.024, 14.51], [10.448, 4.304, 16.227], [6.185, 9.541, 15.52], [3.11, 8.141, 15.731], [2.586, 0.189, 15.768], [0.727, 7.926, 18.304], [9.502, 8.596, 14.47], [4.149, 6.337, 12.196], [2.578, 6.337, 13.17], [0.872, 10.331, 16.294], [9.278, 6.855, 14.764], [9.66, 4.412, 12.372], [3.014, 2.81, 13.287], [10.125, 3.544, 18.597], [2.863, 6.123, 14.888], [2.47, 6.257, 17.926], [7.649, 6.789, 17.464], [0.469, 8.49, 16.013], [6.486, 2.209, 14.288], [5.166, 8.428, 16.628]]}, "run_times": ["melt and quench of 2 cells with the learned potential PET-MAD, 64 runs (167 atoms): 2,162 to 5,588 s each on 4 vCPUs (AMD EPYC, Intel Xeon).", "r²SCAN relaxation in VASP, 128 runs (167 atoms): 905 to 18,581 s each on 16 vCPUs (AMD EPYC, Intel Xeon).", "HSE06 single point in VASP, 4 runs (167 atoms): 1,545 to 2,309 s each on 16 vCPUs (AMD EPYC)."]}